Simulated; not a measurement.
{"material": "amorphous SiO₂/largely crystalline HfO₂ with an oxide layer of 75% Na and 25% Dy", "family": "dipole layers between amorphous silica and largely crystalline hafnia", "design": {"dopant": "Na", "codopant": "Dy", "share": 25}, "added_cations_1e14_per_cm2": {"Dy": 1.81, "Na": 5.44}, "method": "Learned potentials made this structure. NEP89 quenched the two films, and PET-MAD relaxed them, and then, with every mass set to 25 u, melted the middle of the stack at 5000 K, held it at 3200 K for 4.5 ps, cooled it to 1400 K in 9 ps and then to 100 K, and relaxed it. r²SCAN in our DFT code at 500 eV (PAW, Γ point, dipole correction) then relaxed it for up to 12 steps, towards 0.12 eV/Å. Atoms tagged 0 stayed where the potentials put them, and those tagged 2 moved as one body. The undoped stacks' and crystalline oxides' values were calculated beforehand in our DFT code, with the same PAW files. A threshold shift is the vacuum step of a blank, which is the same stack with a layer of HfO₂, less this stack's. The learned potential is poor for open 4f shells, so it melted Y in place of Dy, and only the DFT relaxation tells the two apart. There Dy is trivalent, with its 4f electrons held in the core, so their levels are left out of the gap.", "check_against_measurements": "This method missed its check: for six elements, differences between mean shifts were 0.32 V off, where 0.25 was allowed and predicting no change gives 0.44. That supports a large change's direction, and not its size. The other quantities are unchecked. Measured with Dy alone, in other stacks: about −0.25 V from a 1 nm cap, of which an unknown share reached the interface (Van Elshocht et al., Journal of Vacuum Science and Technology B 27, 209, 2009). No measured shift was compared for Na.", "limits": "There is no silicon channel, gate metal or fixed charge, and the layer was put at the interface by hand. The potentials have no explicit long-range electrostatics. PET-MAD's energies favour large dipoles more than r²SCAN's do, so it probably exaggerates differences between layers. The slab's free faces can set its gap. The melt's height is fixed by an assumed volume for each oxide, which the added thickness mostly repeats.", "note": "This is one small glass. Its step scatters from glass to glass by 0.6 to 1.2 V, depending on the layer, so only the mean of many is a prediction. A state's shares are as our DFT code divides it among the atoms, and another division would give other shares.", "caution": "Some of these results are doubtful; see the notes after them.", "zero_of_the_shifts": "The blank only adds HfO₂ to HfO₂, which should shift nothing, yet its vacuum step lies 0.26 ± 0.05 V from that of the stack with no layer, for an unknown cause. So the zero of these shifts is unsure by about that much, and those from the blank were mostly more negative than the measured ones.", "threshold_shift_of_all_cells_V": {"mean": -1.34, "standard_error": 0.082, "cells": 127, "mean_from_the_stack_with_no_layer": -1.087}, "r2SCAN": {"vacuum_step_hafnia_less_silica_eV": -0.39, "slab_gap_eV": 4.239, "highest_filled_state_shares": {"Si": 0.0, "O": 0.95, "Hf": 0.05, "Na": 0.0, "Dy": 0.0}, "lowest_empty_state_shares": {"Si": 0.0, "O": 0.4, "Hf": 0.59, "Na": 0.0, "Dy": 0.0}, "threshold_shift_V": -1.137, "largest_force_left_eV_per_angstrom": 0.075, "dopants": {"Dy": {"effective_coordination_number": 5.06, "oxygen_bond_angstrom": 2.221, "share_of_its_oxygens_on_Si": 0.73, "share_of_its_oxygens_on_Hf": 0.36}, "Na": {"effective_coordination_number": 4.11, "oxygen_bond_angstrom": 2.383, "share_of_its_oxygens_on_Si": 0.82, "share_of_its_oxygens_on_Hf": 0.27}}, "Si_O_Si_bridges": 42, "oxygens_on_one_Si": 12, "O_O_bonds": 0}, "structure_from_the_learned_potentials": {"cell_angstrom": [10.5, 10.5, 28.0], "elements": "Si O O O O O O O O O Si O Si O O Si Si Si O O O O Si O O O O O Si O O Si O O O Si Si O O O O O O O O Si O Si O O Si Si Si O Si Si Si Si O O Si O O Si O O O Si O O Si O O O Hf Hf Hf O O Hf Hf O O O O Hf O O O Hf O O Hf O O O Hf O O Hf Hf Hf O Hf O O O O Hf O Hf O O O Hf Hf O O O O Hf O Hf O Hf O O O O Hf O O O O O O O Hf O O O O Hf Hf Na Na O O O Na O Dy Na O O Na Dy Na", "tags": "10111111100010110000100100100100111111000100100010111111100011001100011121121111111122221112121212122121122122222111212221212212122211211121122211111111111111", "positions_angstrom": [[8.807, 5.122, 10.437], [1.604, 3.578, 8.422], [8.941, 1.652, 9.495], [10.083, 4.497, 9.671], [9.789, 8.147, 12.624], [7.852, 9.786, 9.704], [7.056, 1.315, 11.276], [5.223, 5.099, 10.66], [5.239, 10.049, 10.483], [5.848, 6.997, 8.785], [1.526, 3.075, 6.889], [8.261, 9.441, 5.158], [8.261, 2.335, 10.826], [1.726, 1.472, 6.824], [9.761, 0.207, 13.117], [9.729, 1.754, 13.414], [8.939, 3.014, 5.804], [4.393, 4.19, 6.831], [9.164, 0.213, 7.281], [5.529, 4.785, 5.772], [2.766, 9.562, 9.889], [5.599, 0.946, 5.986], [9.341, 0.075, 5.663], [1.262, 5.891, 19.264], [7.541, 5.536, 7.342], [2.897, 3.779, 6.225], [1.483, 2.833, 10.841], [0.413, 10.182, 5.401], [8.28, 0.438, 8.601], [1.196, 7.488, 9.351], [4.138, 5.215, 8.064], [7.196, 8.347, 5.79], [2.016, 7.639, 11.898], [6.91, 9.211, 12.166], [3.6, 1.485, 9.817], [2.164, 1.377, 13.886], [1.334, 9.122, 9.217], [2.536, 1.018, 12.26], [1.435, 9.415, 7.641], [3.192, 10.084, 5.753], [8.231, 4.339, 5.1], [1.856, 10.329, 14.306], [5.116, 2.912, 7.527], [6.744, 0.899, 8.316], [8.296, 6.46, 9.587], [7.1, 5.345, 5.782], [7.702, 2.66, 6.827], [7.386, 6.855, 8.286], [3.684, 7.02, 10.006], [7.171, 6.848, 5.102], [1.106, 4.061, 9.852], [4.732, 5.983, 9.382], [2.923, 2.142, 11.136], [7.772, 3.868, 10.462], [4.053, 10.445, 9.492], [9.446, 6.699, 13.172], [6.798, 10.195, 10.964], [1.708, 10.411, 6.385], [7.702, 8.119, 7.319], [9.097, 1.572, 5.012], [4.863, 4.511, 12.178], [6.113, 4.032, 13.069], [4.488, 10.1, 7.982], [6.295, 1.896, 7.124], [0.242, 9.782, 10.155], [0.768, 2.282, 13.832], [5.653, 8.899, 5.808], [4.717, 10.113, 6.373], [10.487, 3.394, 6.315], [3.92, 3.188, 11.848], [2.154, 6.88, 10.528], [1.88, 5.273, 10.6], [4.721, 5.891, 22.988], [9.036, 5.365, 18.674], [3.76, 6.32, 15.011], [6.16, 9.394, 21.461], [0.36, 5.738, 15.988], [3.111, 7.54, 16.859], [3.979, 5.559, 13.065], [0.15, 4.187, 18.952], [5.036, 0.073, 18.052], [0.48, 3.808, 17.043], [0.526, 7.481, 17.172], [9.261, 4.644, 15.494], [2.279, 5.893, 22.937], [0.909, 2.393, 21.456], [9.971, 9.392, 22.988], [5.045, 0.644, 21.17], [8.383, 8.134, 17.113], [7.326, 4.214, 18.776], [0.872, 9.259, 19.285], [10.294, 7.643, 21.173], [2.944, 9.32, 15.778], [5.046, 7.642, 21.174], [9.285, 5.662, 11.875], [10.295, 4.144, 21.172], [2.109, 7.724, 18.631], [2.279, 2.393, 22.929], [8.071, 6.71, 13.991], [8.825, 4.141, 22.565], [6.162, 2.392, 21.466], [9.13, 2.834, 16.461], [9.971, 5.892, 22.988], [2.063, 0.584, 18.8], [8.807, 9.492, 19.204], [5.045, 4.141, 21.174], [2.321, 0.64, 20.974], [6.454, 6.015, 19.231], [0.91, 5.894, 21.462], [2.279, 9.396, 22.934], [3.573, 4.14, 22.562], [7.53, 2.395, 22.944], [7.573, 4.138, 20.981], [6.494, 2.414, 19.406], [7.509, 7.809, 18.852], [9.991, 9.312, 17.584], [7.573, 0.648, 20.981], [2.205, 5.173, 15.536], [7.572, 7.642, 20.98], [4.72, 9.392, 22.985], [3.573, 0.641, 22.559], [5.421, 5.784, 15.75], [6.159, 5.891, 21.464], [6.827, 0.687, 17.487], [3.574, 7.641, 22.563], [7.53, 9.396, 22.934], [1.021, 2.312, 19.356], [2.323, 4.144, 20.975], [6.162, 9.221, 19.254], [8.824, 7.642, 22.564], [9.973, 2.391, 22.985], [10.294, 0.642, 21.17], [4.628, 10.111, 16.216], [3.402, 9.425, 18.826], [4.72, 2.39, 22.988], [3.598, 8.157, 14.308], [8.722, 2.114, 14.643], [8.071, 0.955, 18.909], [7.53, 5.894, 22.936], [8.973, 2.827, 18.698], [0.246, 6.266, 14.072], [2.322, 7.642, 20.979], [0.91, 9.393, 21.46], [8.825, 0.642, 22.564], [9.09, 8.278, 10.604], [8.137, 9.175, 13.94], [3.648, 1.52, 18.158], [9.472, 0.762, 17.266], [1.461, 10.176, 17.025], [1.654, 4.677, 13.046], [7.316, 3.654, 16.818], [0.917, 9.503, 12.311], [2.919, 3.16, 16.541], [9.282, 2.572, 12.063], [3.331, 2.093, 14.64], [5.44, 1.901, 13.775], [7.134, 4.97, 14.82], [4.621, 8.168, 12.17]]}, "structure_after_r2SCAN": {"cell_angstrom": [10.5, 10.5, 28.0], "elements": "Si O O O O O O O O O Si O Si O O Si Si Si O O O O Si O O O O O Si O O Si O O O Si Si O O O O O O O O Si O Si O O Si Si Si O Si Si Si Si O O Si O O Si O O O Si O O Si O O O Hf Hf Hf O O Hf Hf O O O O Hf O O O Hf O O Hf O O O Hf O O Hf Hf Hf O Hf O O O O Hf O Hf O O O Hf Hf O O O O Hf O Hf O Hf O O O O Hf O O O O O O O Hf O O O O Hf Hf Na Na O O O Na O Dy Na O O Na Dy Na", "tags": "10111111100010110000100100100100111111000100100010111111100011001100011121121111111122221112121212122121122122222111212221212212122211211121122211111111111111", "positions_angstrom": [[8.831, 5.096, 10.399], [1.604, 3.578, 8.422], [8.965, 1.626, 9.498], [10.084, 4.494, 9.586], [9.773, 8.041, 12.732], [7.838, 9.768, 9.672], [7.084, 1.275, 11.278], [5.309, 4.951, 10.557], [5.227, 10.076, 10.496], [5.848, 6.997, 8.785], [1.526, 3.075, 6.889], [8.261, 9.441, 5.158], [8.287, 2.302, 10.833], [1.726, 1.472, 6.824], [9.719, 0.087, 13.033], [9.725, 1.62, 13.374], [8.939, 3.014, 5.804], [4.393, 4.19, 6.831], [9.164, 0.213, 7.281], [5.529, 4.785, 5.772], [2.779, 9.481, 9.881], [5.599, 0.946, 5.986], [9.341, 0.075, 5.663], [1.641, 5.661, 19.104], [7.541, 5.536, 7.342], [2.897, 3.779, 6.225], [1.409, 2.769, 10.819], [0.413, 10.182, 5.401], [8.28, 0.438, 8.601], [1.317, 7.385, 9.267], [4.138, 5.215, 8.064], [7.196, 8.347, 5.79], [1.981, 7.526, 11.887], [6.945, 9.133, 12.101], [3.521, 1.437, 9.773], [2.191, 1.179, 13.864], [1.352, 9.024, 9.199], [2.48, 0.942, 12.206], [1.435, 9.415, 7.641], [3.192, 10.084, 5.753], [8.231, 4.339, 5.1], [1.981, 10.094, 14.216], [5.116, 2.912, 7.527], [6.744, 0.899, 8.316], [8.291, 6.448, 9.588], [7.1, 5.345, 5.782], [7.702, 2.66, 6.827], [7.386, 6.855, 8.286], [3.754, 6.931, 10.096], [7.171, 6.848, 5.102], [1.083, 4.023, 9.846], [4.775, 5.93, 9.38], [2.855, 2.083, 11.101], [7.814, 3.83, 10.455], [4.03, 10.412, 9.491], [9.515, 6.542, 13.187], [6.8, 10.168, 10.941], [1.708, 10.411, 6.385], [7.702, 8.119, 7.319], [9.097, 1.572, 5.012], [4.951, 4.36, 12.078], [6.185, 3.763, 12.91], [4.488, 10.1, 7.982], [6.295, 1.896, 7.124], [0.222, 9.598, 10.148], [0.763, 2.045, 13.925], [5.653, 8.899, 5.808], [4.717, 10.113, 6.373], [10.487, 3.394, 6.315], [3.867, 3.129, 11.786], [2.192, 6.793, 10.515], [1.903, 5.194, 10.593], [5.125, 5.654, 22.831], [9.406, 5.152, 18.495], [4.043, 6.16, 14.933], [6.564, 9.158, 21.304], [0.596, 5.548, 15.898], [3.494, 7.376, 16.7], [4.161, 5.474, 12.949], [0.517, 3.961, 18.804], [5.412, -0.112, 17.904], [0.818, 3.613, 16.892], [0.924, 7.291, 17.047], [9.529, 4.412, 15.376], [2.684, 5.656, 22.78], [1.314, 2.157, 21.299], [10.376, 9.156, 22.831], [5.449, 0.407, 21.013], [8.779, 7.905, 16.948], [7.687, 3.986, 18.649], [1.277, 9.036, 19.138], [10.698, 7.407, 21.016], [3.288, 9.168, 15.629], [5.45, 7.405, 21.018], [9.379, 5.604, 11.813], [10.7, 3.907, 21.015], [2.496, 7.507, 18.49], [2.684, 2.157, 22.772], [8.128, 6.41, 13.972], [9.23, 3.905, 22.408], [6.567, 2.156, 21.309], [9.452, 2.624, 16.333], [10.376, 5.656, 22.831], [2.454, 0.383, 18.658], [9.207, 9.251, 19.046], [5.45, 3.905, 21.017], [2.725, 0.404, 20.817], [6.827, 5.791, 19.089], [1.315, 5.657, 21.305], [2.684, 9.16, 22.778], [3.977, 3.904, 22.405], [7.935, 2.159, 22.787], [7.978, 3.902, 20.824], [6.864, 2.149, 19.244], [7.909, 7.575, 18.694], [10.372, 9.104, 17.422], [7.977, 0.412, 20.824], [2.433, 5.059, 15.354], [7.976, 7.406, 20.823], [5.125, 9.155, 22.828], [3.978, 0.404, 22.403], [5.624, 5.349, 15.611], [6.564, 5.655, 21.307], [7.227, 0.414, 17.309], [3.979, 7.405, 22.406], [7.934, 9.16, 22.778], [1.397, 2.091, 19.193], [2.727, 3.908, 20.818], [6.567, 9.0, 19.094], [9.229, 7.406, 22.407], [10.378, 2.155, 22.828], [10.698, 0.406, 21.013], [4.976, 9.976, 16.049], [3.806, 9.226, 18.649], [5.125, 2.154, 22.831], [3.942, 8.008, 14.181], [8.681, 2.014, 14.556], [8.442, 0.711, 18.744], [7.935, 5.657, 22.78], [9.337, 2.603, 18.541], [0.359, 6.129, 14.017], [2.727, 7.406, 20.822], [1.314, 9.156, 21.303], [9.23, 0.406, 22.407], [8.933, 8.267, 10.773], [8.074, 8.967, 14.0], [4.031, 1.336, 18.03], [9.846, 0.555, 17.103], [1.83, 9.992, 16.902], [1.875, 4.657, 12.991], [7.63, 3.429, 16.729], [0.895, 9.368, 12.302], [3.249, 3.049, 16.454], [9.334, 2.511, 12.051], [3.4, 1.858, 14.586], [5.474, 1.651, 13.587], [7.352, 4.536, 14.679], [4.723, 8.023, 12.073]]}, "notes_on_the_results": {"known_limit": "Where our DFT code holds a lanthanide's 4f shell in the core, it uses pslibrary's PAW files with an added f projector. That projector was set by agreement with VASP, so a repeat in VASP isn't wholly independent. "}, "run_times": ["melt and quench of 2 cells with the learned potential PET-MAD, 64 runs (158 atoms): 2,603 to 5,170 s each on 4 vCPUs (AMD EPYC, Intel Xeon).", "r²SCAN relaxation in our DFT code, 127 runs (158 atoms): 119 to 779 s each on 16 vCPUs (AMD EPYC, Intel Xeon).", "HSE06 single point in our DFT code, 4 runs (158 atoms): 431 to 1,361 s each on 16 vCPUs (AMD EPYC, Intel Xeon)."]}